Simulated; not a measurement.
{"fragment": "Mo(NH3)Cl", "formula": "MoH3NCl", "face": "β-Mo₂N(001)", "about": "Part of a network of reactions for the thermal atomic layer deposition of Mo2N on itself. The slab was cut from the crystal at rev-vdW-DF2's lattice (a = 4.244, c = 7.987 Å), and is 10.3 Å thick, with its lowest 67% of atoms held and Mo and N outermost. In rev-vdW-DF2 it had the lowest surface energy of 12 endings with the film's own formula, of 8 low-index faces that aren't polar, each in its smallest cell. In rev-vdW-DF2's tests of this slab with Cl, CO and an adatom, a finer k-mesh than the energies' moved an energy of adsorption by up to 0.03 eV (1.3%), a wider cell (where the site was the same) by 0.01 eV (0.4%), and more held layers by 0.01 eV (0.6%), where the percentages are of those energies' mean size. In rev-vdW-DF2 3.5% of the bulk crystal's phonon modes are imaginary, down to 125i cm⁻¹, so it may distort, though this slab didn't. By that functional's static energies this ending would take up more N wherever the film is stable, so a lone fragment here binds to a face that would probably be partly covered. Vibrations are taken on a rigid slab, so by the reduced mass the stretch of a bond to one of its N, other than H's, can be a quarter or more too low. The film is taken to be this form of the crystal, though it may grow in another, or be amorphous.", "method": "Plane-wave PAW DFT. rev-vdW-DF2 made the structures and vibrations, from starts that learned potentials proposed, and r²SCAN+rVV10, optB88-vdW and RPBE are single points on those structures. optB88-vdW is close kin to rev-vdW-DF2, so their agreement shows little, and RPBE has no dispersion, so it binds large fragments too weakly. A star marks what is adsorbed. Each fragment is alone in its cell on a clean face, where a film that grows is crowded and rough. Energies are electronic, with no zero-point energy unless they say so. The slab is Mo72N36, with its lowest 72 atoms held, in a cell of 1.08 nm² by 27.5 Å, with a dipole correction. Its k-mesh is 2×2 shifted for structures and 3×3 shifted for energies, which are extrapolated from a Gaussian smearing of 0.2 eV. Each energy had a search for lower electronic states. rev-vdW-DF2's also tested for a magnet, and the other methods have spin only where it found one. Free molecules and solids were relaxed in rev-vdW-DF2 too, in cells and meshes of their own, and each method has one cutoff for them and the slab. Atoms count as bonded within 1.22 times the sum of their covalent radii plus 0.1 Å, and hollows of different stacking aren't told apart. Wavenumbers are with the slab held still, so by the reduced mass the stretch of a bond to one of its atoms is too low, by up to about half where that atom is much the lighter.", "search": "The learned potential PET-MAD relaxed 112 starts, which were made by docking it at random sites. It then tried 64 changes to the lowest. Another learned potential relaxed 144 more starts. DFT relaxed 5 of the proposed structures.", "known_errors": ["Against 9 binding energies of H, O and small molecules on Ru, Rh and Ir, derived from measurements, the mean absolute error was 0.33 eV (29% of the mean size) in rev-vdW-DF2, 0.49 (43%) in r²SCAN+rVV10, 0.33 (29%) in optB88-vdW and 0.29 (25%) in RPBE. In rev-vdW-DF2, all of them were too strong. RPBE's error is mostly that of NH₃ and two alkanes, which it binds too weakly or not at all. In rev-vdW-DF2, 7 differences between them of over 0.2 eV (0.61 on average) were 25% off, and 100% had the right sign. So rev-vdW-DF2 missed our pass mark (0.2 eV and 25%, with differences under 50% off and 85% right in sign). Trends between faces are barely tested. No measured case had a halogen, a precursor or a large ligand, or was on Mo or a compound.", "In all 26 whole reactions that were checked against tabulated enthalpies (of metal halides, carbonyls and RuO₄), all four methods put the way from the gaseous precursor to the film too far uphill, by a mean 1.6 to 1.9 eV a molecule (47% to 57% of the mean size). Their spread doesn't show this error, and how it's shared among the steps is unknown.", "A random 75 early fragments were searched again, about three times as hard and from another seed. In rev-vdW-DF2 that found a state over 0.1 eV lower (3% of a mean formation energy) in 6 of them, by at most 0.8 eV. The larger ones among them had had about 50 to 65 starts on PET-MAD, where later ones have 112."], "first_starts_that_became_something_else_on_PET-MAD": {"MoCl* + NH3*": 7, "Mo(NH3)* + Cl*": 4}, "formation_energy_eV": {"reaction": "Mo(solid) + HCl(g) + NH3(g) → Mo(NH3)Cl* + 0.5 H2(g)", "rev-vdW-DF2": -1.56, "r²SCAN+rVV10": -1.74, "optB88-vdW": -1.66, "RPBE": -0.62, "range": "1.12 eV, 80% of their mean size (0.18 eV without RPBE)", "signs": "agree"}, "in_rev-vdW-DF2": {"bonded": "Mo to 5 Mo; Cl to 1 Mo", "bonds_to_the_slab_Å": {"Mo1–Mo(s)": [2.48, 2.53, 2.58, 2.79, 3.33], "Cl2–Mo(s)": [2.52]}, "own_bonds_Å": {"Mo1–Cl2": 2.51, "Mo1–N3": 2.25, "N3–H4": 1.02, "N3–H5": 1.02, "N3–H6": 1.02}, "bader_charge_e": -0.1, "bader_charges_e": {"Mo1": 0.43, "Cl2": -0.62, "N3": -1.07, "H4": 0.39, "H5": 0.38, "H6": 0.39}, "work_function_eV": {"clean": 4.15, "with_it": 3.26}, "d_band_centre_of_the_bonded_atoms_when_clean_eV": -0.33, "largest_move_of_a_slab_atom_Å": 0.12, "wavenumbers_cm-1": "46 80 81 92 125 137 163 180 239 374 529 582 1155 1584 1591 3330 3438 3444", "poses_and_their_eV_above_it_on_the_structures_mesh": [["Mo to 5 Mo; Cl to 1 Mo", 0.0], ["Mo to 5 Mo; Cl to 1 Mo", 0.03], ["Mo to 5 Mo and 1 N; Cl to 1 Mo", 0.04]], "structure_Å": "Mo1 0.00 0.00 1.27; Cl2 1.61 1.64 2.27; N3 -0.50 -0.58 3.38; H4 -0.27 -1.57 3.52; H5 0.01 -0.03 4.09; H6 -1.50 -0.48 3.54; Mo(s) 0.12 0.15 -2.06; Mo(s) -1.41 -1.36 -0.26; Mo(s) 1.64 1.66 -0.26; Mo(s) -1.36 1.61 -0.23; Mo(s) 1.55 -1.34 -0.22"}, "run_times": ["a search for a fragment's poses with the learned potential PET-MAD (114 atoms): 1,231 s on 16 vCPUs (Intel Xeon).", "relaxations with a learned potential, and not DFT (114 atoms): 32 s on one shared H100.", "rev-vdW-DF2 relaxation of a slab, 6 runs (108 to 114 atoms): 56 to 890 s each on 16 vCPUs (AMD EPYC, Intel Xeon).", "rev-vdW-DF2 single point on a slab, with a search for lower electronic states, 3 runs (108 to 114 atoms): 31 to 1,487 s each on 16 vCPUs (AMD EPYC, Intel Xeon).", "r²SCAN+rVV10 single point on a slab, with a search for lower electronic states, 2 runs (108 to 114 atoms): 227 to 644 s each on 16 vCPUs (AMD EPYC, Intel Xeon).", "optB88-vdW single point on a slab, with a search for lower electronic states, 2 runs (108 to 114 atoms): 95 to 160 s each on 16 vCPUs (Intel Xeon).", "RPBE single point on a slab, with a search for lower electronic states, 2 runs (108 to 114 atoms): 86 to 122 s each on 16 vCPUs (AMD EPYC, Intel Xeon).", "rev-vdW-DF2 force constants of an adsorbate by finite differences in the DFT code (114 atoms): 851 s on 16 vCPUs (AMD EPYC)."]}